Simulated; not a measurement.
{"material": "amorphous Zr₇₃La₂₁Ti₆ oxide", "nominal_atomic_percent": {"La": 7.25, "O": 65.46, "Ti": 2.07, "Zr": 25.22}, "how_its_cells_were_made": "The learned potential PET-MAD-S 1.6 cooled 6 melts of about 100 atoms (starting temperature 3800 to 4100 K) at 84 to 260 K/ps, with its pressure corrected to DFT's, to 45% of their starting temperature, and then to 300 K in a few ps. VASP, in r²SCAN+rVV10 without spin, then relaxed each glass's atoms and volume at 0 K. Springs kept the hot anions from pairing. So fast a quench leaves more disorder than a real glass has, and the composition may really crystallise or unmix.", "cell": "Number 4 of 6. One cell's values scatter about the glass's.", "atoms_in_the_cell": {"La": 8, "O": 68, "Ti": 2, "Zr": 26}, "structure": {"method": "A learned potential's quench, last relaxed in r²SCAN+rVV10 by our DFT code.", "cubic_cell_side_angstrom": 11.157, "positions_angstrom": {"La": [[1.36, 1.82, 8.97], [8.05, 1.05, 7.71], [10.5, 4.44, 6.81], [3.5, 2.74, 1.69], [7.82, 3.6, 4.35], [3.66, 10.28, 7.53], [10.68, 4.52, 11.0], [5.07, 1.69, 9.97]], "O": [[2.72, 0.52, 1.22], [9.06, 9.07, 10.87], [6.83, 11.13, 0.93], [5.35, 8.76, 8.18], [6.85, 2.46, 0.1], [8.73, 0.44, 10.23], [0.59, 0.2, 10.64], [1.05, 2.75, 5.46], [3.15, 0.16, 9.58], [5.47, 4.06, 2.76], [10.12, 6.59, 9.75], [8.78, 9.65, 8.09], [6.59, 2.1, 5.74], [0.86, 8.59, 5.55], [4.4, 6.54, 10.3], [7.42, 7.04, 8.68], [10.47, 1.13, 3.67], [9.54, 2.23, 6.14], [8.12, 6.06, 3.64], [1.78, 0.62, 6.77], [4.22, 1.17, 3.6], [3.78, 9.27, 0.97], [8.63, 7.94, 5.93], [4.74, 3.94, 11.09], [0.24, 9.13, 8.32], [8.28, 4.64, 6.95], [3.57, 3.15, 8.48], [3.65, 6.32, 1.59], [8.21, 3.6, 1.92], [2.83, 8.41, 3.36], [0.03, 6.79, 7.22], [0.35, 5.06, 2.09], [0.42, 7.56, 2.57], [2.42, 6.11, 8.04], [3.51, 6.29, 4.61], [6.47, 2.9, 8.38], [7.96, 4.91, 10.34], [6.65, 10.62, 6.52], [5.8, 4.65, 5.41], [2.76, 8.57, 9.32], [2.17, 3.21, 10.84], [5.17, 5.28, 7.96], [1.71, 0.21, 4.15], [7.69, 1.23, 3.28], [0.54, 8.71, 10.82], [11.09, 3.65, 8.84], [1.53, 5.8, 10.52], [9.83, 10.46, 5.51], [10.22, 2.18, 0.76], [10.53, 0.6, 8.02], [6.32, 11.08, 9.27], [9.51, 6.78, 1.17], [4.4, 1.21, 6.53], [3.63, 3.45, 5.37], [1.05, 10.0, 1.82], [3.44, 8.06, 6.52], [10.03, 4.39, 4.22], [2.7, 4.38, 3.19], [6.55, 8.56, 10.87], [6.73, 6.36, 0.89], [5.68, 7.84, 3.0], [9.26, 8.62, 3.19], [1.34, 2.39, 2.43], [6.15, 7.8, 5.67], [9.68, 10.81, 1.68], [4.27, 10.17, 4.8], [7.14, 10.0, 4.05], [0.91, 5.81, 4.61]], "Ti": [[4.44, 4.68, 4.21], [7.31, 10.29, 10.64]], "Zr": [[1.76, 6.94, 6.09], [8.29, 1.58, 1.15], [2.15, 6.47, 2.8], [10.07, 6.22, 3.06], [7.49, 7.88, 4.09], [11.02, 0.96, 5.78], [6.63, 4.35, 0.93], [0.81, 7.24, 9.27], [0.72, 3.75, 3.69], [4.44, 8.16, 4.64], [5.08, 3.28, 6.87], [8.18, 7.13, 10.68], [10.36, 8.74, 6.63], [7.16, 5.01, 8.47], [9.01, 10.77, 3.63], [7.15, 8.73, 7.29], [10.51, 8.81, 1.38], [5.97, 0.4, 4.78], [10.28, 10.34, 9.55], [0.36, 0.86, 1.63], [4.23, 7.16, 8.42], [3.19, 4.69, 9.93], [2.92, 10.42, 2.91], [2.32, 9.96, 10.9], [5.03, 7.61, 0.9], [2.86, 1.53, 5.24]]}}, "density": {"method": "The volume that VASP's r²SCAN+rVV10 gave after the learned potential's quench.", "known_error": "It was 4% from the measured density (root mean square) in 45 oxide glasses and dense films.", "g_per_cm3": 5.58}, "thermal_conductivity": {"method": "Calculated by the harmonic theory of Allen and Feldman, in r²SCAN+rVV10 without spin, by our plane-wave PAW DFT code. That relaxed the cell's atoms again at its volume, to 0.003 eV/Å, and found its force constants by perturbation theory, at 500 eV and Γ. They were interpolated to 4×4×4 wavevectors, with the long-ranged forces of the Born charges. A mode's diffusivity sums its couplings to the others by the heat flux, and we gave that sum's delta function a Gaussian's standard deviation of 1 meV, which is four spacings of the lower half of the modes. The modes have Bose–Einstein statistics, and the structure is frozen at every temperature. Anharmonicity, the long free paths of sound waves, any electrons' heat and a film's interfaces are left out.", "known_error": "It usually reads low, and it failed its check on films. For about 55 bulk oxide glasses at room temperature, it gave a median 0.8 of the measured value, and 0.65 to 1.1 for eight in ten. About a quarter of those were measured as diffusivities, which we multiplied by our own heat capacities. For 19 oxide and nitride films the median was 0.8 too, but that range was 0.5 to 1.6, and it predicted the changes between one laboratory's films no better than assuming none. In–Zn and In–Ga–Zn oxides read 0.45 to 0.75, and no oxide of Hf or Zr could be checked. Other temperatures are nearly unchecked, and the cold values can be much lower still, as Si₃N₄'s was at 100 K.", "at_300_k_w_per_m_k": 0.901, "along_x_y_and_z_at_300_k_w_per_m_k": [0.929, 0.891, 0.883], "by_temperature_w_per_m_k": {"100 K": 0.451, "150 K": 0.629, "200 K": 0.755, "250 K": 0.841, "300 K": 0.901, "400 K": 0.974, "500 K": 1.01, "600 K": 1.04}}, "dielectric_response": {"method": "Perturbation theory in r²SCAN+rVV10 by our DFT code, on a shifted 2×2×2 mesh, with the ions' part from the harmonic modes at Γ. One soft mode can dominate that part in a cell.", "known_error": "These weren't themselves checked against measurements. In 356 oxide cells both constants were a median 2% above those of a method in VASP, whose static constant erred by about 25% against measured oxides. That one was 1.6 to 1.8 times too high for five of nine films with much La or Zr, and only 0.4 to 0.6 of the four highest measured constants, those of Nb₂O₅, SrTa₂O₆, LaLuO₃ and a bismuth borate.", "electronic_dielectric_constant": 4.58, "static_dielectric_constant": 24.9, "mean_born_charges_e": {"La": 4.27, "O": -2.58, "Ti": 4.37, "Zr": 5.1}}, "notes_on_the_results": {"remarks": ["1 of the 6 melts showed Bragg peaks at first, and ended amorphous only when cooled again, faster."]}, "run_times": ["r²SCAN+rVV10 relaxation, perturbation theory with a field and Allen–Feldman sums in our DFT code (104 atoms): 620 s on 16 vCPUs (AMD EPYC)."]}